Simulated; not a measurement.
{"formula": "BaMg6Ag4", "space_group": "P-6m2", "property": "relaxed structure and formation energy", "method": {"name": "r²SCAN", "program": "dft", "known_error": "On alloys and other crystals with few anions or none in our tests, it missed measured formation enthalpies by 0.05 eV per atom and volumes by 1.5% on average. Its competing phases and elements may have used any of our builds. Put on one zero, their energies agreed within 0.13 meV per atom in nine of ten, but about one magnetic run in fifty ended in another state."}, "notes": ["A learned potential took the relaxation's first steps, and DFT finished it. No distortion of lower symmetry was looked for, except any that an order of spins or orbitals brings, so the crystal may be unstable against one.", "The hull is built from a list of measured and predicted phases of these elements, in the same method. Most of those were relaxed by a learned potential and then loosely by DFT, which in a few left the potential's cell as it was.", "In our tests the cohesive energies of 22 transition metals missed by 0.4 eV per atom on average, and a compound carries its elements' errors in proportion.", "The states at the Fermi level are averaged over about 0.1 eV.", "A label such as Mg1 counts that element's sites, in the structure's order.", "The formation energy is relative to bcc Ba, hcp Mg and fcc Ag.", "Our list of phases has no other structure of this formula, so none was compared."], "structure": {"cell": {"a": 7.949, "c": 4.58}, "sites": [["Ba", "1a", 0, 0, 0], ["Mg", "3j", 0.5332, 0.4668, 0], ["Mg", "3k", 0.2053, 0.7947, 0.5], ["Ag", "1c", "1/3", "2/3", 0], ["Ag", "3k", 0.7912, 0.2088, 0.5]], "relaxed_in": "r²SCAN", "before_relaxation": {"source": "a calculated one from the Alexandria database", "space_group": "P-6m2", "cell": {"a": 8.076, "c": 4.538}, "sites": [["Ba", "1a", 0, 0, 0], ["Mg", "3j", 0.5325, 0.4675, 0], ["Mg", "3k", 0.2054, 0.7946, 0.5], ["Ag", "1c", "1/3", "2/3", 0], ["Ag", "3k", 0.7928, 0.2072, 0.5]]}}, "values": {"formation_energy_eV_per_atom": -0.167, "energy_above_hull_meV_per_atom": 31, "cohesive_energy_eV_per_atom": 2.33, "band_gap_eV": 0.0, "states_at_fermi_level_per_eV_per_atom": 0.62, "unenhanced_sommerfeld_coefficient_mJ_per_K2_per_mol_of_atoms": 1.46, "density_g_per_cm3": 4.73, "volume_Å3_per_atom": 22.78, "magnetic_order": "none", "dimensions_of_bonding": 3, "is_polar": false, "nearest_neighbours_Å": {"Mg–Ag": 2.75, "Ba–Mg": 3.64}, "neighbours": {"Ba": "12 Mg (6 at 3.64 and 6 at 4.00 Å) and 6 Ag at 3.68 Å", "Mg1": "5 Ag (1 at 2.75 and 4 at 2.90 Å), 6 Mg (2 at 3.18 and 4 at 3.33 Å) and 2 Ba at 4.00 Å", "Mg2": "4 Ag (2 at 2.85 and 2 at 2.89 Å), 6 Mg (2 at 3.05 and 4 at 3.33 Å) and 2 Ba at 3.64 Å", "Ag1": "9 Mg (3 at 2.75 and 6 at 2.89 Å)", "Ag2": "6 Mg (2 at 2.85 and 4 at 2.90 Å), 2 Ag at 2.97 Å and 2 Ba at 3.68 Å"}, "lowest_mixture_of_other_formulas": [{"formula": "BaMg4Ag2", "space_group": "P4_2/mnm", "share_of_atoms": 0.636, "formation_energy_eV_per_atom": -0.191, "structure_is_from": "Alexandria"}, {"formula": "MgAg", "space_group": "Pm-3m", "share_of_atoms": 0.364, "formation_energy_eV_per_atom": -0.211, "structure_is_from": "the Materials Project"}], "energy_above_that_mixture_meV_per_atom": 31}, "notes_on_the_results": {"notes": ["The relaxed crystal is itself among the listed phases, one from Alexandria.", "No lower state came from starting with parallel spins."]}, "run_times": {"relaxation_and_ground_state": ["The learned potential PET-MAD, first guess at the structure, which DFT may not use (11 atoms): 13 s on 4 vCPUs (AMD EPYC).", "r²SCAN single point, 5 runs (11 atoms): from 15 s (200 k-points, light settings) to 27 s (200 k-points, spin-polarised, light settings) on 4 vCPUs, summing to 95 s.", "r²SCAN relaxation (11 atoms, 200 k-points, 4 steps): 22 s on 16 vCPUs (Intel Xeon).", "r²SCAN single point with band energies (11 atoms, 225 k-points, bands at 108 k-points): 16 s on 16 vCPUs (AMD EPYC).", "Together these used 17 vCPU-minutes."]}}